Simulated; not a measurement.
{"formula": "MgZr2Nb", "space_group": "C2/m", "property": "relaxed structure and formation energy", "method": {"name": "r²SCAN", "program": "dft", "known_error": "On alloys and other crystals with few anions or none in our tests, it missed measured formation enthalpies by 0.05 eV per atom and volumes by 1.5% on average. Its competing phases and elements may have used any of our builds. Put on one zero, their energies agreed within 0.13 meV per atom in nine of ten, but about one magnetic run in fifty ended in another state."}, "notes": ["A learned potential took the relaxation's first steps, and DFT finished it. No distortion of lower symmetry was looked for, except any that an order of spins or orbitals brings, so the crystal may be unstable against one.", "The hull is built from a list of measured and predicted phases of these elements, in the same method. Most of those were relaxed by a learned potential and then loosely by DFT, which in a few left the potential's cell as it was.", "In our tests the cohesive energies of 22 transition metals missed by 0.4 eV per atom on average, and a compound carries its elements' errors in proportion.", "The states at the Fermi level are averaged over about 0.1 eV.", "The formation energy is relative to hcp Mg, ω-Zr (lower in r²SCAN than its usual form) and bcc Nb.", "Our list of phases has no other structure of this formula, so none was compared."], "values": {"formation_energy_eV_per_atom": 0.065, "energy_above_hull_meV_per_atom": 77, "cohesive_energy_eV_per_atom": 4.82, "band_gap_eV": 0.0, "states_at_fermi_level_per_eV_per_atom": 0.88, "unenhanced_sommerfeld_coefficient_mJ_per_K2_per_mol_of_atoms": 2.07, "density_g_per_cm3": 5.72, "volume_Å3_per_atom": 21.74, "magnetic_order": "none", "dimensions_of_bonding": 3, "is_polar": false, "nearest_neighbours_Å": {"Zr–Nb": 2.93, "Mg–Mg": 3.03}, "neighbours": {"Mg": "4 Mg at 3.03 Å and 8 Zr (4 at 3.25, 2 at 3.52 and 2 at 3.61 Å)", "Zr": "4 Nb (2 at 2.93, 1 at 3.02 and 1 at 3.52 Å), 6 Zr (4 at 3.03 and 2 at 3.74 Å) and 4 Mg (2 at 3.25, 1 at 3.52 and 1 at 3.61 Å)", "Nb": "8 Zr (4 at 2.93, 2 at 3.02 and 2 at 3.52 Å) and 4 Nb at 3.03 Å"}, "lowest_mixture_of_other_formulas": [{"formula": "MgZr", "space_group": "P4/nmm", "share_of_atoms": 0.5, "formation_energy_eV_per_atom": -0.023, "structure_is_from": "OQMD"}, {"formula": "Nb", "share_of_atoms": 0.25}, {"formula": "Zr", "share_of_atoms": 0.25}], "energy_above_that_mixture_meV_per_atom": 77}, "structure": {"cell": {"a": 4.761, "b": 3.744, "c": 9.792, "beta": 94.85}, "sites": [["Mg", "2a", 0, 0, 0], ["Zr", "4i", 0.4671, 0, 0.7282], ["Nb", "2c", 0, 0, 0.5]], "relaxed_in": "r²SCAN", "before_relaxation": {"source": "a calculated one from the Alexandria database", "space_group": "C2/m", "cell": {"a": 4.763, "b": 3.756, "c": 9.804, "beta": 94.88}, "sites": [["Mg", "2a", 0, 0, 0], ["Zr", "4i", 0.4649, 0, 0.7296], ["Nb", "2c", 0, 0, 0.5]]}}, "notes_on_the_results": {"notes": ["No lower state came from starting with parallel or opposed spins."]}, "run_times": {"relaxation_and_ground_state": ["The learned potential PET-MAD, first guess at the structure, which DFT may not use (4 atoms): 10 s on 4 vCPUs (Intel Xeon).", "r²SCAN single point, 14 runs: from 13 s (4 atoms, 400 k-points, spin-polarised, light settings) to 37 s (8 atoms, 200 k-points, spin-polarised, light settings) on 4 vCPUs (Intel Xeon), summing to 5.6 min.", "r²SCAN single point, 2 runs (8 atoms, 200 k-points, spin-polarised, light settings): 6 to 16 s each on 16 vCPUs.", "r²SCAN relaxation (4 atoms, 432 k-points, 6 steps): 19 s on 4 vCPUs (Intel Xeon).", "r²SCAN relaxation (4 atoms, 2,592 k-points, 7 steps): 20 s on 16 vCPUs (AMD EPYC).", "r²SCAN single point with band energies (4 atoms, 512 k-points, bands at 661 k-points): 7 s on 16 vCPUs (AMD EPYC).", "Together these used 37 vCPU-minutes."]}}